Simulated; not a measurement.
{"film": "amorphous Ga–Zn oxide (Ga:Zn = 2:1)", "defect": "one H in an oxygen vacancy", "method": "Plane-wave PAW DFT in VASP 6.6.1, with the potentials In_d, Ga_d_GW, Zn, O and H, at 450 eV, in a periodic amorphous cell of about 72 metal atoms, made self-consistent at the one k-point (¼, ¼, ¼). Each run begins with a rough one in PBEsol, which in a charged cell gives a BRMIX warning, as it starts from neutral atoms. Every run is a single point at a structure that r²SCAN relaxed in our DFT code, in a cell that a learned potential had quenched. A defect's structure is a minimum from a search about one site. It needn't be the lowest there, nor its charge the stable one. The cell has one defect for about 100 O, and a uniform background cancels any charge. Its O are matched to the perfect film's by the least movement, which also names any vacant site, and a distance from the defect is from the nearest of that site and its H. r²SCAN and LAK are meta-GGAs, and HSE06 is a screened hybrid. A quadrupole coupling, as NMR sees it, is C_Q = eQV_zz/h, where V_zz is the largest principal value in size of the electric field gradient at the nucleus, with the atoms at rest and no spin. η is that tensor's asymmetry, from 0 to 1, and near 1 the sign of C_Q means little. Q is 2.85783 for ²H, −25.58 for ¹⁷O, 772 for ¹¹⁵In, 107 for ⁷¹Ga and 122 for ⁶⁷Zn, in mb (Pyykkö, Mol. Phys. 116, 1328, 2018), the last good to 8%. The cores are frozen, so their polarisation is left out. The atoms described are any H, any hydroxyl's O, the nearest metal to any H on metal and, where electrons are trapped, the nearby metal or pair of metals whose spheres gain most s electrons in r²SCAN. Beside an H, those must also match the metals that hold the electrons in our DFT code. If that leaves no O or no metal, the most changed one is added, which is that within 4 Å whose 1s level the defect moves most, up or down. In, Ga and Zn count as bonded to O within 2.65, 2.35 and 2.5 Å, and to H within 2.45, 2.2 and 2.25, and H to O within 1.3.", "film's_making": "The film is modelled by 8 cubic, periodic and stoichiometric cells of 168 atoms, with no surface and no hydrogen of their own. A learned potential cooled each from a melt, at 10 K/ps from 1,900 to 700 K, at no pressure. r²SCAN relaxed the cells to zero pressure, though a cube keeps a shear stress of about 1 GPa, and aged them: it put a vacancy (neutral, and +2) or a proton at each O, or a hydride beside each metal atom, relaxed, undid that and relaxed again, and kept any form that was over 0.04 eV lower with no O–O or metal–metal bond. A wider search can still find lower ones. A sputtered or ALD film isn't made so, and its structure may differ.", "known_errors": "Against PySCF's r²SCAN with all electrons in 11 small molecules, the gradients at In, Ga and Zn were on average 10 to 12% too small with the usual potentials, and 2 to 4% with semicore ones, which free the next s and p shells. With either they were about 4% too small at O, and 3% too large at H. In four cells of amorphous InGaZnO₄, semicore potentials raised In's by 10%, Ga's by 9% and Zn's by 4%. No value here is corrected for that. In five defects' cells with the usual potentials, a cutoff of 600 eV or four k-points moved an element's in r²SCAN by under 1% on average. No larger cell was tried, and no second code has repeated a film.", "lab_check": "Against seven measured couplings of Zn, Ga and O in crystalline oxides and hydroxides, r²SCAN's median miss was 20%, which misses our bar of 15%, LAK's 20% and HSE06's 18%. r²SCAN's were 20 to 26% too small at three Ga, 43% at the one Zn, and up to 17% too large at three O. With semicore potentials, which we tried afterwards, its median miss was 18%. We found none at In or H, or in a film.", "series": "Quadrupole couplings: single H atoms in oxygen vacancies in amorphous Ga–Zn oxide (Ga:Zn = 2:1)", "cell": {"name": "cell 6, site 108", "atoms_with_no_defect": "Ga48 Zn24 O96", "side_Å": 12.84, "film's_density_g/cm³": 5.08}, "charge": "−1", "hydrogen_is": "H on metal", "metals_about_the_vacant_site_in_the_perfect_film": "Ga2Zn", "atoms_within_4_Å_of_the_defect_or_described_below,_by_their_numbers_in_this_cell,_xyz_in_Å": "the vacant site: 0.60 2.10 -0.61; H 167: 0.00 0.00 0.00; Zn 56: 0.82 1.08 -1.11; Ga 9: 1.96 3.12 -0.50; Ga 34: 0.23 0.34 1.77; Zn 58: -1.06 -1.11 -1.57; O 155: 1.80 -0.65 1.31; O 146: -1.28 1.53 1.28; O 166: -1.17 0.93 -1.89; Ga 13: -1.89 1.88 -0.47; O 148: 0.62 -2.07 -1.36; Ga 14: 1.74 -2.04 0.14; O 105: 1.26 4.39 -1.90; O 118: -1.69 3.76 -0.74; O 165: -0.60 -1.05 2.65; O 124: 2.24 0.06 -2.12; Ga 43: -0.32 5.03 -1.19; O 151: 2.21 4.42 0.80; O 138: 3.73 2.45 -0.98; O 115: -2.88 -1.51 -1.00; O 139: 0.78 1.49 3.20; Ga 17: 1.84 -1.66 -2.74; Zn 59: -0.02 -2.81 2.46; Ga 12: 3.83 0.99 -2.13; Zn 57: -2.67 -2.68 0.57; O 90: 0.05 1.53 -4.43; Zn 48: 0.69 5.33 1.76", "about_this_form": ["Its H is bonded as at charge +1, and metals nearby trap the two further electrons. Except in Ga-rich films with no In, such forms nearly always lie over their site's form at +1 in HSE06, even with the Fermi level at the conduction edge."], "nuclei": [{"nucleus": "²H of atom 167", "is": "an H on metal", "neighbours_(and_how_many_O_each_metal_has)": "Zn at 1.75 Å (2 O), Ga at 1.82 Å (4 O), Zn at 2.19 Å (4 O); nearest O at 2.32 and 2.37 Å", "C_Q_MHz": {"r²SCAN": 0.036, "LAK": 0.037, "HSE06": 0.038}, "η": {"r²SCAN": 0.62, "LAK": 0.62, "HSE06": 0.69}}, {"nucleus": "¹⁷O of atom 90", "is": "the most changed O within 4 Å", "neighbours_(and_how_many_O_each_metal_has)": "Ga at 1.82 Å (4 O), Ga at 1.86 Å (4 O), Zn at 1.96 Å (4 O)", "from_the_defect_Å": 3.9, "in_the_perfect_film": "Ga at 1.88 Å (4 O), Ga at 1.92 Å (4 O), Zn at 2.05 Å (4 O), Zn at 2.11 Å (4 O)", "moved_from_there_Å": 0.22, "in_the_perfect_film_in_r²SCAN": {"C_Q_MHz": 2.11, "η": 0.52}, "C_Q_MHz": {"r²SCAN": 3.97, "LAK": 3.66, "HSE06": 4.12}, "η": {"r²SCAN": 0.42, "LAK": 0.44, "HSE06": 0.43}}, {"nucleus": "⁶⁷Zn of atom 56", "is": "a metal with a share of the trapped electrons", "neighbours": "O at 2.02 and 2.14 Å; H at 1.75 Å; nearest metal Ga at 2.42 Å", "from_the_defect_Å": 1.16, "in_the_perfect_film": "O at 1.93, 1.95, 2.01 and 2.05 Å; nearest metal Ga at 2.93 Å", "moved_from_there_Å": 1.19, "s_electrons_gained_in_r²SCAN": 0.1, "in_the_perfect_film_in_r²SCAN": {"C_Q_MHz": 31.9, "η": 0.2}, "C_Q_MHz": {"r²SCAN": 19.5, "LAK": 20.1, "HSE06": 20.3}, "η": {"r²SCAN": 0.86, "LAK": 0.88, "HSE06": 0.89}}, {"nucleus": "⁷¹Ga of atom 9", "is": "a metal with a share of the trapped electrons", "neighbours": "O at 1.86, 1.95 and 2.01 Å; nearest metal Zn at 2.42 Å", "from_the_defect_Å": 1.7, "in_the_perfect_film": "O at 1.82, 1.83, 1.90 and 1.93 Å; nearest metal Ga at 3.01 Å", "moved_from_there_Å": 0.17, "s_electrons_gained_in_r²SCAN": 0.14, "in_the_perfect_film_in_r²SCAN": {"C_Q_MHz": -20.6, "η": 0.7}, "C_Q_MHz": {"r²SCAN": -33.2, "LAK": -34.2, "HSE06": -34.8}, "η": {"r²SCAN": 0.29, "LAK": 0.29, "HSE06": 0.29}}], "other_atoms_within_4_Å": {"columns": "the atom (and its neighbours), its distance from the defect in Å, C_Q in MHz in the perfect film in r²SCAN, the same here in r²SCAN, LAK and HSE06, and η here in r²SCAN", "rows": ["Ga 34 (4 O and 1 H, was 4 O) 1.82 12.0 -5.3 -5.3 -5.5 0.30", "Zn 58 (4 O and 1 H, was 4 O) 2.19 -23.1 -19.2 -19.5 -19.8 0.44", "O 155 (Ga2Zn) 2.32 5.37 4.71 -4.46 4.88 0.97", "O 146 (Ga3) 2.37 6.67 6.13 5.72 6.34 0.48", "O 166 (GaZn3) 2.41 -3.21 -3.84 -3.61 -4.01 0.87", "Ga 13 (4 O, was 5 O) 2.50 -6.6 8.8 8.8 9.2 0.87", "O 148 (Ga2Zn) 2.55 5.44 5.28 5.05 5.38 0.23", "Ga 14 (4 O) 2.69 -16.0 -16.0 -16.0 -16.7 0.77", "O 105 (Ga3) 2.71 5.93 6.02 5.58 6.26 0.65", "O 118 (Ga3) 2.83 6.08 6.58 6.14 6.81 0.22", "O 165 (GaZn2) 2.91 4.06 4.40 4.05 4.62 0.62", "O 124 (Ga2Zn) 3.03 5.43 5.55 5.17 5.74 0.43", "Ga 43 (4 O) 3.12 13.1 16.4 16.4 17.0 0.81", "O 151 (GaZn2) 3.15 5.34 5.27 4.87 5.42 0.44", "O 138 (Ga3) 3.17 5.99 5.24 4.81 5.45 0.27", "O 115 (Ga2Zn2) 3.40 -2.82 -2.93 -2.83 -3.04 0.25", "O 139 (Ga2Zn) 3.61 4.98 5.11 4.75 5.30 0.85", "Ga 17 (4 O) 3.70 -18.8 17.9 17.8 18.4 0.90", "Zn 59 (4 O) 3.73 23.2 24.3 24.7 24.8 0.82", "Ga 12 (4 O) 3.74 -6.8 -6.8 -6.7 -7.1 0.59", "Zn 57 (4 O) 3.82 17.3 17.3 17.5 17.6 0.81", "Zn 48 (4 O) 4.00 50.5 51.6 52.5 51.7 0.42"]}, "run_times": ["r²SCAN ground state, with core levels and field gradients, in VASP, 2 runs (168 atoms): 411 to 587 s each on 16 vCPUs (Intel Xeon).", "LAK ground state, with core levels and field gradients, in VASP (168 atoms): 745 s on 16 vCPUs (AMD EPYC).", "HSE06 ground state, with core levels and field gradients, in VASP (168 atoms): 4,000 s on 16 vCPUs (AMD EPYC)."]}